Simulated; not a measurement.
{"material": "β-Al₀.₇₅Ga₁.₂₅O₃/β-Al₀.₂₅Ga₁.₇₅O₃ on β-Al₀.₂₅Ga₁.₇₅O₃(001)", "family": "junctions of β-Ga₂O₃'s alloys", "design": {"substrate": "beta-Al0.25Ga1.75O3", "face": "001", "first": "beta-Al0.75Ga1.25O3", "second": "beta-Al0.25Ga1.75O3"}, "junction": "β-Al₀.₇₅Ga₁.₂₅O₃/β-Al₀.₂₅Ga₁.₇₅O₃ on β-Al₀.₂₅Ga₁.₇₅O₃(001)", "structure": "β-gallia", "substrate": "β-Al₀.₂₅Ga₁.₇₅O₃", "face": "(001)", "method": {"program": "dft", "version": "0.2.0 for most permittivities and relaxations of superlattices", "settings": "PAW at 520 eV. Each layer is relaxed in r²SCAN as a strained bulk crystal. Its band edges are those of a dielectric-dependent hybrid, which is PBE0 with its share of exact exchange set once to the inverse of the layer's electronic permittivity in r²SCAN. r²SCAN adds the shifts from a finer k-mesh and from spin–orbit coupling. The potentials at the atoms of an r²SCAN superlattice line up the two layers, whose middles are held while the interfaces relax, and the barriers are the mean of its two interfaces'."}, "check_against_measurements": {"summary": "The barrier for electrons was compared with 10 measured junctions of β-(Al,Ga)₂O₃ on β-Ga₂O₃ (Bhuiyan et al., 2020, 2021 and 2023; Wakabayashi et al., 2018), each a valence offset from photoemission plus measured gaps, with up to 52% Al, which was rounded to eighths. Its mean error was 0.07 eV in a value and 0.12 eV in a change between two junctions, but nine of the ten come from one laboratory and are uncertain by 0.15 to 0.2 eV, and four are on (100), which isn't offered here since its calculated value depends by up to 0.2 eV on where the alloy's cell is cut. The barrier for holes, on which the type of alignment rests, failed its check, and the face's effect, alloys with In or more Al, other substrates and the gaps are unchecked.", "properties": {"barrier for electrons": {"bar": "met", "least_change_taken_as_resolved": "0.2 eV"}}, "failed": {"barrier for holes": "an error in a change of 0.133 eV, against a bar of 0.06 and 0.125 for predicting no change"}}, "warnings": "An alloy is one small ordered cell, the interfaces are undoped, and the atoms don't vibrate. Whether a layer could be grown, or would relax its strain, separate or take another structure, is untested.", "definitions": "The barrier for electrons is the second layer's conduction edge less the first's, and that for holes is the first's valence edge less the second's. Of the four methods, the last is the result, and the only one that the check against measurements speaks of. The substrate only sets the lattice in the plane. Strain is positive under tension, against a lattice that in an alloy is interpolated linearly between calculated ones.", "barriers_from_the_first_layer_into_the_second_eV": {"r²SCAN": {"electrons": -0.406, "holes": 0.061}, "HSE06": {"electrons": -0.384, "holes": 0.049}, "dielectric-dependent hybrid": {"electrons": -0.448, "holes": -0.061}, "that hybrid with spin–orbit coupling": {"electrons": -0.448, "holes": -0.061}}, "calculated_alignment": "between straddling and staggered, as one barrier is under 0.1 eV", "layers": [{"material": "β-Al₀.₇₅Ga₁.₂₅O₃", "is_an_ordered_model_of_an_alloy": true, "strains_along_the_cell_vectors_in_the_plane_percent": [0.93, 1.07], "principal_strains_in_the_plane_percent": [0.93, 1.07], "strain_along_the_growth_percent": -0.66, "mean_bonds_A": {"Al–O": 1.946, "Ga–O": 1.997, "Ga–O in tetrahedra": 1.848}, "electronic_permittivity_r2scan": 3.46, "share_of_exact_exchange": 0.289, "orbitals_of_the_edges_r2scan": {"valence": {"O 2p": 0.985, "Ga 3d": 0.011}, "conduction": {"O 2s": 0.307, "O 2p": 0.051, "Al 3s": 0.134, "Ga 4s": 0.498, "Ga 4p": 0.008}}, "gap_eV": {"r²SCAN": 3.544, "HSE06": 4.673, "dielectric-dependent hybrid": 5.806, "that hybrid with spin–orbit coupling": 5.806}, "structure_before_relaxing_A": {"symbols": ["O", "O", "O", "O", "O", "O", "O", "O", "O", "O", "O", "O", "Al", "Al", "Al", "Ga", "Ga", "Ga", "Ga", "Ga"], "cell": [[12.198, 0.0, 0.0], [0.0, 3.023, 0.0], [-1.370238, 0.0, 5.536874]], "positions": [[1.861944, 0.0, 0.609056], [7.960944, 1.5115, 0.609056], [5.698057, 0.0, 1.422977], [11.797057, 1.5115, 1.422977], [9.488952, 0.0, 2.419614], [3.389952, 1.5115, 2.419614], [1.33881, 0.0, 3.11726], [7.43781, 1.5115, 3.11726], [5.129705, 0.0, 4.113897], [-0.969295, 1.5115, 4.113897], [8.965818, 0.0, 4.927818], [2.866818, 1.5115, 4.927818], [7.620425, 0.0, 1.738578], [1.521425, 1.5115, 1.738578], [3.207337, 0.0, 3.798295], [9.306337, 1.5115, 3.798295], [10.819281, 0.0, 1.135059], [4.720281, 1.5115, 1.135059], [0.008481, 0.0, 4.401815], [6.107481, 1.5115, 4.401815]]}, "structure_after_relaxing_A": {"symbols": ["O", "O", "O", "O", "O", "O", "O", "O", "O", "O", "O", "O", "Al", "Al", "Al", "Ga", "Ga", "Ga", "Ga", "Ga"], "cell": [[12.198, 0.0, 0.0], [0.0, 3.023, 0.0], [-1.417355, 0.0, 5.533383]], "positions": [[1.828494, 0.0, 0.662536], [7.874535, 1.5115, 0.625588], [5.727208, 0.0, 1.426603], [11.870607, 1.5115, 1.458036], [9.417502, 0.0, 2.373179], [3.338265, 1.5115, 2.413991], [1.36869, 0.0, 3.121095], [7.391303, 1.5115, 3.083273], [5.017239, 0.0, 4.080245], [-0.999421, 1.5115, 4.10624], [8.93953, 0.0, 4.946254], [2.86525, 1.5115, 4.882761], [7.575294, 0.0, 1.727102], [1.523508, 1.5115, 1.764478], [3.182155, 0.0, 3.777063], [9.277122, 1.5115, 3.789439], [10.853462, 0.0, 1.174566], [4.714555, 1.5115, 1.133474], [0.008525, 0.0, 4.410982], [6.032626, 1.5115, 4.376923]]}}, {"material": "β-Al₀.₂₅Ga₁.₇₅O₃", "is_an_ordered_model_of_an_alloy": true, "strains_along_the_cell_vectors_in_the_plane_percent": [0.0, 0.0], "principal_strains_in_the_plane_percent": [0.0, 0.0], "strain_along_the_growth_percent": -0.02, "mean_bonds_A": {"Al–O": 1.944, "Ga–O": 1.994, "Ga–O in tetrahedra": 1.844}, "electronic_permittivity_r2scan": 3.66, "share_of_exact_exchange": 0.273, "orbitals_of_the_edges_r2scan": {"valence": {"O 2p": 0.985, "Ga 4p": 0.006, "Ga 3d": 0.006}, "conduction": {"O 2s": 0.314, "O 2p": 0.026, "Al 3s": 0.04, "Ga 4s": 0.607, "Ga 4p": 0.013}}, "gap_eV": {"r²SCAN": 3.199, "HSE06": 4.338, "dielectric-dependent hybrid": 5.296, "that hybrid with spin–orbit coupling": 5.297}, "structure_before_relaxing_A": {"symbols": ["O", "O", "O", "O", "O", "O", "O", "O", "O", "O", "O", "O", "Al", "Ga", "Ga", "Ga", "Ga", "Ga", "Ga", "Ga"], "cell": [[12.198, 0.0, 0.0], [0.0, 3.023, 0.0], [-1.383838, 0.0, 5.617047]], "positions": [[1.860448, 0.0, 0.617875], [7.959448, 1.5115, 0.617875], [5.694562, 0.0, 1.443581], [11.793562, 1.5115, 1.443581], [9.483009, 0.0, 2.45465], [3.384009, 1.5115, 2.45465], [1.331153, 0.0, 3.162398], [7.430153, 1.5115, 3.162398], [5.1196, 0.0, 4.173466], [-0.9794, 1.5115, 4.173466], [8.953714, 0.0, 4.999172], [2.854714, 1.5115, 4.999172], [7.616155, 0.0, 1.763753], [1.517155, 1.5115, 1.763753], [3.198007, 0.0, 3.853294], [9.297007, 1.5115, 3.853294], [10.816493, 0.0, 1.151495], [4.717493, 1.5115, 1.151495], [-0.002331, 0.0, 4.465552], [6.096669, 1.5115, 4.465552]]}, "structure_after_relaxing_A": {"symbols": ["O", "O", "O", "O", "O", "O", "O", "O", "O", "O", "O", "O", "Al", "Ga", "Ga", "Ga", "Ga", "Ga", "Ga", "Ga"], "cell": [[12.198, 0.0, 0.0], [0.0, 3.023, 0.0], [-1.392654, 0.0, 5.615972]], "positions": [[1.8468, -0.0, 0.60522], [7.918745, 1.5115, 0.66678], [5.764301, 0.0, 1.457642], [11.782381, 1.5115, 1.432715], [9.418602, -0.0, 2.414952], [3.397301, 1.5115, 2.453494], [1.335237, 0.0, 3.164698], [7.413583, 1.5115, 3.123184], [5.131485, 0.0, 4.188862], [-1.013173, 1.5115, 4.158635], [8.913346, -0.0, 4.986986], [2.871451, 1.5115, 5.023259], [7.596848, -0.0, 1.773062], [1.50402, 1.5115, 1.763857], [3.229262, 0.0, 3.862202], [9.281853, 1.5115, 3.82525], [10.782343, -0.0, 1.141464], [4.758623, 1.5115, 1.17413], [-0.010473, -0.0, 4.452689], [6.130927, 1.5115, 4.490641]]}}], "superlattice": {"thicknesses_A": {"β-Al₀.₂₅Ga₁.₇₅O₃": 14.0, "β-Al₀.₇₅Ga₁.₂₅O₃": 13.8}, "atoms_held": [1, 4, 7, 10, 13, 16, 19, 21, 23, 25, 26, 28, 31, 34, 37, 39, 41, 44, 46, 48, 51, 53, 54, 56, 58, 60, 63, 66, 69, 72, 75, 78, 80, 82, 85, 88, 91, 93, 95, 98], "structure_before_relaxing_A": {"symbols": ["O", "O", "O", "O", "O", "O", "O", "O", "O", "O", "O", "O", "O", "O", "O", "O", "O", "O", "O", "O", "O", "O", "O", "O", "O", "O", "O", "O", "O", "O", "Al", "Al", "Al", "Ga", "Ga", "Ga", "Ga", "Ga", "Ga", "Ga", "Ga", "Ga", "Ga", "Ga", "Ga", "Ga", "Ga", "Ga", "Ga", "Ga", "O", "O", "O", "O", "O", "O", "O", "O", "O", "O", "O", "O", "O", "O", "O", "O", "O", "O", "O", "O", "O", "O", "O", "O", "O", "O", "O", "O", "O", "O", "Al", "Al", "Al", "Al", "Al", "Al", "Al", "Ga", "Ga", "Ga", "Ga", "Ga", "Ga", "Ga", "Ga", "Ga", "Ga", "Ga", "Ga", "Ga"], "cell": [[12.198, 0.0, 0.0], [0.0, 3.023, 0.0], [5.172978, 0.0, 27.873388]], "positions": [[1.8468, 0.0, 0.60522], [12.652146, 0.0, 6.221192], [11.259492, 0.0, 11.837164], [7.918745, 1.5115, 0.66678], [6.526091, 1.5115, 6.282752], [5.133437, 1.5115, 11.898724], [5.764301, 0.0, 1.457642], [4.371647, 0.0, 7.073614], [2.978993, 0.0, 12.689586], [11.782381, 1.5115, 1.432715], [10.389727, 1.5115, 7.048687], [8.997073, 1.5115, 12.664659], [9.418602, 0.0, 2.414952], [8.025948, 0.0, 8.030924], [6.633294, 0.0, 13.646896], [3.397301, 1.5115, 2.453494], [2.004647, 1.5115, 8.069466], [12.809993, 1.5115, 13.685438], [1.335237, 0.0, 3.164698], [12.140583, 0.0, 8.78067], [7.413583, 1.5115, 3.123184], [6.020929, 1.5115, 8.739156], [5.131485, 0.0, 4.188862], [3.738831, 0.0, 9.804834], [11.184827, 1.5115, 4.158635], [9.792173, 1.5115, 9.774607], [8.913346, 0.0, 4.986986], [7.520692, 0.0, 10.602958], [2.871451, 1.5115, 5.023259], [13.676797, 1.5115, 10.639231], [7.596848, 0.0, 1.773062], [6.204194, 0.0, 7.389034], [4.81154, 0.0, 13.005006], [1.50402, 1.5115, 1.763857], [12.309366, 1.5115, 7.379829], [10.916712, 1.5115, 12.995801], [3.229262, 0.0, 3.862202], [1.836608, 0.0, 9.478174], [9.281853, 1.5115, 3.82525], [7.889199, 1.5115, 9.441222], [10.782343, 0.0, 1.141464], [9.389689, 0.0, 6.757436], [7.997035, 0.0, 12.373408], [4.758623, 1.5115, 1.17413], [3.365969, 1.5115, 6.790102], [14.171315, 1.5115, 12.406074], [12.187527, 0.0, 4.452689], [10.794873, 0.0, 10.068661], [6.130927, 1.5115, 4.490641], [4.738273, 1.5115, 10.106613], [9.836182, 0.0, 17.469158], [8.418827, 0.0, 23.002541], [3.684223, 1.5115, 17.43221], [14.464868, 1.5115, 22.965593], [13.734896, 0.0, 18.233225], [12.317541, 0.0, 23.766608], [7.680295, 1.5115, 18.264658], [6.26294, 1.5115, 23.798041], [5.22719, 0.0, 19.179801], [16.007835, 0.0, 24.713184], [11.345953, 1.5115, 19.220613], [9.928598, 1.5115, 24.753996], [10.793733, 0.0, 14.394334], [9.376378, 0.0, 19.927717], [7.959023, 0.0, 25.4611], [4.618346, 1.5115, 14.356512], [15.398991, 1.5115, 19.889895], [13.981636, 1.5115, 25.423278], [14.442282, 0.0, 15.353484], [13.024927, 0.0, 20.886867], [11.607572, 0.0, 26.42025], [8.425622, 1.5115, 15.379479], [7.008267, 1.5115, 20.912862], [5.590912, 1.5115, 26.446245], [6.166573, 0.0, 16.219493], [4.749218, 0.0, 21.752876], [15.529863, 0.0, 27.286259], [12.290293, 1.5115, 16.156], [10.872938, 1.5115, 21.689383], [9.455583, 1.5115, 27.222766], [15.582982, 0.0, 18.533724], [14.165627, 0.0, 24.067107], [9.531196, 1.5115, 18.5711], [8.113841, 1.5115, 24.104483], [12.607198, 0.0, 15.050302], [11.189843, 0.0, 20.583685], [9.772488, 0.0, 26.117068], [6.504165, 1.5115, 15.062678], [5.08681, 1.5115, 20.596061], [15.867455, 1.5115, 26.129444], [6.66315, 0.0, 17.981188], [5.245795, 0.0, 23.514571], [12.722243, 1.5115, 17.940096], [11.304888, 1.5115, 23.473479], [9.433568, 0.0, 15.684221], [8.016213, 0.0, 21.217604], [6.598858, 0.0, 26.750987], [3.259669, 1.5115, 15.650162], [14.040314, 1.5115, 21.183545], [12.622959, 1.5115, 26.716928]]}, "structure_after_relaxing_A": {"symbols": ["O", "O", "O", "O", "O", "O", "O", "O", "O", "O", "O", "O", "O", "O", "O", "O", "O", "O", "O", "O", "O", "O", "O", "O", "O", "O", "O", "O", "O", "O", "Al", "Al", "Al", "Ga", "Ga", "Ga", "Ga", "Ga", "Ga", "Ga", "Ga", "Ga", "Ga", "Ga", "Ga", "Ga", "Ga", "Ga", "Ga", "Ga", "O", "O", "O", "O", "O", "O", "O", "O", "O", "O", "O", "O", "O", "O", "O", "O", "O", "O", "O", "O", "O", "O", "O", "O", "O", "O", "O", "O", "O", "O", "Al", "Al", "Al", "Al", "Al", "Al", "Al", "Ga", "Ga", "Ga", "Ga", "Ga", "Ga", "Ga", "Ga", "Ga", "Ga", "Ga", "Ga", "Ga"], "cell": [[12.198, 0.0, 0.0], [0.0, 3.023, 0.0], [5.172978, 0.0, 27.873388]], "positions": [[1.874974, 0.0, 0.61951], [12.652146, 0.0, 6.221192], [11.26269, 0.0, 11.838544], [7.888167, 1.5115, 0.652246], [6.526091, 1.5115, 6.282752], [5.132712, 1.5115, 11.895259], [5.747601, -0.0, 1.454292], [4.371647, 0.0, 7.073614], [2.97304, -0.0, 12.6778], [11.796485, 1.5115, 1.449614], [10.389727, 1.5115, 7.048687], [9.004584, 1.5115, 12.664991], [9.410094, -0.0, 2.410544], [8.025948, 0.0, 8.030924], [6.628137, -0.0, 13.642273], [3.403881, 1.5115, 2.453449], [2.004647, 1.5115, 8.069466], [12.807795, 1.5115, 13.702746], [1.339839, 0.0, 3.17138], [12.140583, 0.0, 8.78067], [7.409415, 1.5115, 3.118677], [6.020929, 1.5115, 8.739156], [5.1334, 0.0, 4.19363], [3.738831, 0.0, 9.804834], [11.181831, 1.5115, 4.157899], [9.792173, 1.5115, 9.774607], [8.913346, 0.0, 4.986986], [7.523884, 0.0, 10.604885], [2.871451, 1.5115, 5.023259], [13.671313, 1.5115, 10.637931], [7.580637, -0.0, 1.76507], [6.204194, 0.0, 7.389034], [4.806881, -0.0, 12.997433], [1.515636, 1.5115, 1.775674], [12.309366, 1.5115, 7.379829], [10.92262, 1.5115, 12.997064], [3.235997, 0.0, 3.862841], [1.836608, 0.0, 9.478174], [9.275657, 1.5115, 3.823934], [7.889199, 1.5115, 9.441222], [10.795506, 0.0, 1.165431], [9.389689, 0.0, 6.757436], [7.999984, 0.0, 12.375686], [4.745414, 1.5115, 1.146626], [3.365969, 1.5115, 6.790102], [14.157225, 1.5115, 12.407161], [12.187527, 0.0, 4.452689], [10.795455, 0.0, 10.068813], [6.130927, 1.5115, 4.490641], [4.737102, 1.5115, 10.104315], [9.831472, -0.0, 17.467776], [8.418827, 0.0, 23.002541], [3.688092, 1.5115, 17.434887], [14.464868, 1.5115, 22.965593], [13.734896, 0.0, 18.233225], [12.315147, -0.0, 23.765294], [7.680295, 1.5115, 18.264658], [6.264741, 1.5115, 23.803684], [5.22719, 0.0, 19.179801], [16.005295, -0.0, 24.709652], [11.345953, 1.5115, 19.220613], [9.933674, 1.5115, 24.759865], [10.793891, 0.0, 14.41224], [9.376378, 0.0, 19.927717], [7.965817, 0.0, 25.461206], [4.614175, 1.5115, 14.351168], [15.398991, 1.5115, 19.889895], [13.974457, 1.5115, 25.419881], [14.452931, 0.0, 15.35701], [13.024927, 0.0, 20.886867], [11.621741, 0.0, 26.434565], [8.421711, 1.5115, 15.365143], [7.008267, 1.5115, 20.912862], [5.575774, 1.5115, 26.44634], [6.167984, 0.0, 16.215418], [4.749218, 0.0, 21.752876], [15.496496, -0.0, 27.272015], [12.296199, 1.5115, 16.157462], [10.872938, 1.5115, 21.689383], [9.479558, 1.5115, 27.235125], [15.582982, 0.0, 18.533724], [14.160094, -0.0, 24.066267], [9.531196, 1.5115, 18.5711], [8.120952, 1.5115, 24.105461], [12.618418, 0.0, 15.052437], [11.189843, 0.0, 20.583685], [9.784973, 0.0, 26.129156], [6.501942, 1.5115, 15.054806], [5.08681, 1.5115, 20.596061], [15.853866, 1.5115, 26.122106], [6.662027, -0.0, 17.978809], [5.245795, 0.0, 23.514571], [12.722941, 1.5115, 17.940548], [11.304888, 1.5115, 23.473479], [9.421289, -0.0, 15.684306], [8.016213, 0.0, 21.217604], [6.588438, -0.0, 26.724907], [3.265724, 1.5115, 15.6528], [14.040314, 1.5115, 21.183545], [12.635877, 1.5115, 26.739238]]}}, "run_times": ["r²SCAN relaxation of a strained layer in the DFT code, 2 runs (20 atoms): 27 to 44 s each on 16 vCPUs (AMD EPYC).", "r²SCAN bands and permittivity of a strained layer in the DFT code, 2 runs (20 atoms): 87 to 136 s each on 16 vCPUs (AMD EPYC, Intel Xeon).", "r²SCAN, HSE06, dielectric-dependent hybrid and spin–orbit levels of a strained layer in the DFT code, 2 runs (20 atoms): 87 to 97 s each on 16 vCPUs (AMD EPYC, Intel Xeon).", "r²SCAN relaxation of the superlattice (100 atoms): 62 s on 16 vCPUs (AMD EPYC)."]}